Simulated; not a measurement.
{"material": "ZrO2 with Se on 3.12% of the anion sites, stress-free", "series": ["Fluorite oxides with 2 Se on anion sites, in a cell of 32 formula units, stress-free: the host changes", "ZrO2 with n Se on anion sites, in a cell of 32 formula units, stress-free: the number n changes"], "method": "Plane-wave PAW DFT in our DFT code, with static nuclei, in a neutral periodic cell of 32 formula units, Zr32O62Se2. Structures were searched with the learned potential PET-MAD, which also proposed the steps, and relaxed on r²SCAN+rVV10's forces at the k-point (¼, ¼, ¼). Values in r²SCAN, PBEsol and LDA are each relaxed again in that functional, on its own lattice, and HSE06's are single points on the r²SCAN+rVV10 structures. Energies, gaps and charges are taken on four k-points that include Γ, after a search for lower electronic states, which also tries spin in the main method, and in the others if the gap is narrow. A gap is between the last filled and the first empty level there, a defect's included. The smooth cutoff is centred at 570 eV, or 510 eV in HSE06. The cell's edges are free and its angles held. The polar phase's long axis is a, its polar and spacer layers alternate along b, and its polar axis is c. Space groups are those of the pure oxides. The starting state was tested for a plateau by relaxing its atoms further, towards 0.001 eV/Å, and then its cell if they moved, and any fall of over 0.5 meV per formula unit was kept. The reversed states and any minimum on a route weren't tested so. Coordinations are Hoppe's effective ones, with their weighted bond lengths. The dopants' and vacancies' sites aren't searched again in the reversed state, so it can differ in energy. Uniform reversal is a climbing elastic band on which the rows of anions along c are held in step, as is the ions' net shift along a and b. The atoms are otherwise free. A barrier is its top over the starting state. That top wasn't tested for a second unstable direction, so a lower way may lie beside it. The polarisation is half the charge that a reversal moves along c, by Berry phases. Those phases, and the images' and the reversed state's energies, are at (¼, ¼, ¼). The steepest slope is the field along c at which the band's own path would run downhill throughout. Nothing is relaxed in a field, so it only estimates the intrinsic coercive field. Real films switch by nuclei and moving walls, at lower fields. The free path holds no atoms, and its barrier depends on the cell's size. It was searched with PET-MAD, on which its way between the saddles rests. The other methods have only the saddle that is highest in the main one.", "known_errors": ["The checks against measurements give mean differences, for r²SCAN+rVV10 unless another method is named. Our marks were set beforehand. A value's is in brackets, and changes between compositions or stresses have to be within 50% of their size, with 80% going the right way.", "The polarisation by the tetragonal route, against spontaneous ones inferred from Y-doped HfO2 films: 12% off on 3 values (mark 20%). This met our marks.", "That polarisation, against √3 times the remanent one of (111) HfO2 films with Ce, Y or Zr: 2.1 times as large on 5 values (mark 20%); the changes are 46% off; 2 of 2 go the right way. This missed our marks. A remanent value counts only the part of a film that is polar and switches.", "The steepest slope of a uniform reversal's energy against its polarisation, on the route where it's least, against the coercive fields along c of (111) HfO2 films with Ce, Y or Zr: 7.7 times as large on 5 values (mark 50%). This missed our marks. Films switch by nuclei and moving walls.", "Barriers have no measured values. Other dopants weren't checked, nor the effects of vacancies or strain.", "VASP's r²SCAN+rVV10 differs by 4% on 22 barriers (of 74 meV per formula unit on average).", "In undoped crystals, on 24 barriers (of 106 meV per formula unit on average), the differences from the RPA are 5% for r²SCAN+rVV10, 7% for r²SCAN, 5% for PBEsol, 9% for LDA and 12% for HSE06.", "The free path is searched twice, the second time harder, and the lower sound one is kept. ", "Our DFT code warns that the Berry phases' mesh is coarse, but 2×2×4 k-points changed 15 polarisations by 0.3% at most.", "Another quasi-random arrangement of the dopants changed 48 uniform barriers by 11% on average, and 37 meV per formula unit at most."], "doubts": ["Some of these results are doubtful; see the notes after them."], "starting_state": {"r²SCAN+rVV10": {"a_b_c_A": [5.311, 5.105, 5.107], "volume_per_cation_site_A3": 34.61, "by_element": {"Zr": {"coordination": 6.5, "bond_A": 2.154, "bader_charge_e": 2.66}, "O": {"coordination": 3.4, "bond_A": 2.15, "bader_charge_e": -1.34}, "Se": {"coordination": 3.9, "bond_A": 2.617, "bader_charge_e": -1.02}}, "mean_anion_shifts_from_fluorite_A": {"tetragonal_along_a": 0.372, "polar_along_c": 0.346, "antipolar_along_c": 0.347}}, "gap_eV": {"r²SCAN+rVV10": 2.35, "HSE06": 3.1}}, "uniform_reversal": {"by the tetragonal structure": {"motion": "The threefold oxygens go back through their fluorite sites, and the same layers end polar.", "barrier_meV_per_formula_unit": null, "polarisation_uC_per_cm2": {"r²SCAN+rVV10": 62.9, "r²SCAN": 60.3, "PBEsol": 62.7, "LDA": 64.9}, "steepest_slope_as_a_field_there_and_back_MV_per_cm": {"PBEsol": [12.5, 13.0], "LDA": [13.9, 14.1]}, "reversed_state's_energy_meV_per_formula_unit": {"r²SCAN+rVV10": 0.0, "r²SCAN": 0.0, "PBEsol": 0.0, "LDA": 0.0}, "no_field": "In r²SCAN+rVV10 and r²SCAN the band takes another way, or is too irregular for one.", "r²SCAN+rVV10": {"tetragonal_minimum": "none, so the band may pass by other structures", "anions'_mean_travel_against_the_cations_A": 0.692, "effective_charge_of_an_anion_over_that_travel_e": -1.96, "images": {"charge_switched_uC_per_cm2": [0.0, 5.8, 12.1, 18.8, 26.3, 33.9, 42.1, 51.6, 60.0, 68.3, 68.3, 69.2, 70.6, 71.1, 71.9, 73.8, 76.8, 80.3, 86.2, 92.9, 99.5, 106.0, 112.4, 118.9, 125.7], "energy_meV_per_formula_unit": [0.0, 3.7, 17.6, 37.8, 57.6, 73.1, 83.7, 92.5, 96.2, 93.8, 93.8, 93.5, 92.6, 90.3, 87.2, 85.6, 85.5, 85.7, 81.8, 70.8, 55.5, 37.7, 19.1, 5.1, 0.0], "largest_force_left_eV_per_A": 0.88}}, "top": {"r²SCAN+rVV10": {"a_b_c_A": [5.319, 5.164, 5.15], "volume_per_cation_site_A3": 35.36, "by_element": {"Zr": {"coordination": 6.0, "bond_A": 2.135, "bader_charge_e": 2.66}, "O": {"coordination": 3.1, "bond_A": 2.135, "bader_charge_e": -1.34}, "Se": {"coordination": 3.6, "bond_A": 2.575, "bader_charge_e": -0.99}}, "mean_anion_shifts_from_fluorite_A": {"tetragonal_along_a": 0.332, "polar_along_c": 0.021, "antipolar_along_c": 0.067}}, "gap_eV": {"r²SCAN+rVV10": 1.72, "HSE06": 2.43}}}, "with the layers changing roles": {"motion": "The spacer layers turn polar as the polar ones turn into spacers. Halfway is the Pbcn structure, or the tetragonal one where the antipolar shift vanishes.", "barrier_meV_per_formula_unit": {"r²SCAN+rVV10": 91.2, "r²SCAN": 77.3, "PBEsol": 87.3, "LDA": 100.2, "HSE06": 72.9}, "polarisation_uC_per_cm2": {"r²SCAN+rVV10": 57.9, "r²SCAN": 55.0, "PBEsol": 58.3, "LDA": 62.1}, "steepest_slope_as_a_field_there_and_back_MV_per_cm": {"r²SCAN+rVV10": [13.4, 10.1], "r²SCAN": [11.8, 7.9], "PBEsol": [13.1, 8.9], "LDA": [14.6, 9.5]}, "reversed_state's_energy_meV_per_formula_unit": {"r²SCAN+rVV10": 46.3, "r²SCAN": 39.5, "PBEsol": 40.7, "LDA": 46.0}, "antipolar_shift_near_halfway_A": {"r²SCAN+rVV10": 0.08, "r²SCAN": 0.09, "PBEsol": 0.08, "LDA": 0.07}, "r²SCAN+rVV10": {"anions'_mean_travel_against_the_cations_A": 0.636, "effective_charge_of_an_anion_over_that_travel_e": -1.97, "images": {"charge_switched_uC_per_cm2": [0.0, 6.8, 13.3, 20.0, 27.2, 35.4, 45.7, 57.1, 64.8, 68.6, 69.9, 74.9, 79.7, 82.8, 90.0, 97.2, 103.5, 109.7, 115.7], "energy_meV_per_formula_unit": [0.0, 5.7, 20.8, 40.3, 58.7, 74.0, 84.8, 88.3, 91.2, 90.8, 90.2, 89.0, 87.6, 86.0, 82.4, 74.3, 61.0, 50.1, 46.3], "largest_force_left_eV_per_A": 0.08}}, "top": {"r²SCAN+rVV10": {"a_b_c_A": [5.355, 5.156, 5.155], "volume_per_cation_site_A3": 35.58, "by_element": {"Zr": {"coordination": 5.9, "bond_A": 2.129, "bader_charge_e": 2.66}, "O": {"coordination": 3.0, "bond_A": 2.13, "bader_charge_e": -1.34}, "Se": {"coordination": 3.8, "bond_A": 2.572, "bader_charge_e": -1.02}}, "mean_anion_shifts_from_fluorite_A": {"tetragonal_along_a": 0.351, "polar_along_c": -0.004, "antipolar_along_c": 0.081}}, "gap_eV": {"r²SCAN+rVV10": 2.39, "HSE06": 3.15}}}, "across the cation planes": {"motion": "The threefold oxygens go on through a plane of cations, by the Pbcm structure. That moves charge the opposite way to the other two routes.", "barrier_meV_per_formula_unit": {"r²SCAN+rVV10": 77.9, "r²SCAN": 85.1, "PBEsol": 81.9, "LDA": 81.8, "HSE06": 98.6}, "polarisation_uC_per_cm2": {"r²SCAN+rVV10": 55.4, "r²SCAN": 57.4, "PBEsol": 56.1, "LDA": 55.7}, "steepest_slope_as_a_field_there_and_back_MV_per_cm": {"r²SCAN+rVV10": [9.8, 9.8], "r²SCAN": [10.3, 10.3], "PBEsol": [10.4, 10.4], "LDA": [10.7, 10.7]}, "reversed_state's_energy_meV_per_formula_unit": {"r²SCAN+rVV10": 0.1, "r²SCAN": 0.1, "PBEsol": 0.2, "LDA": 0.2}, "r²SCAN+rVV10": {"anions'_mean_travel_against_the_cations_A": 0.585, "effective_charge_of_an_anion_over_that_travel_e": -2.05, "images": {"charge_switched_uC_per_cm2": [0.0, 7.7, 17.3, 28.8, 41.7, 55.4, 69.2, 81.9, 93.4, 103.1, 110.8], "energy_meV_per_formula_unit": [0.0, 5.7, 22.7, 46.9, 68.8, 77.9, 68.8, 47.0, 22.9, 5.9, 0.1], "largest_force_left_eV_per_A": 0.07}}, "top": {"r²SCAN+rVV10": {"a_b_c_A": [5.346, 5.048, 5.06], "volume_per_cation_site_A3": 34.14, "by_element": {"Zr": {"coordination": 6.0, "bond_A": 2.136, "bader_charge_e": 2.65}, "O": {"coordination": 3.1, "bond_A": 2.125, "bader_charge_e": -1.33}, "Se": {"coordination": 4.2, "bond_A": 2.669, "bader_charge_e": -1.06}}, "mean_anion_shifts_from_fluorite_A": {"tetragonal_along_a": 0.372, "polar_along_c": 0.633, "antipolar_along_c": 0.633}}, "gap_eV": {"r²SCAN+rVV10": 2.33, "HSE06": 3.05}}}}, "easiest_uniform_route": {"r²SCAN+rVV10": "across the cation planes", "r²SCAN": "with the layers changing roles", "PBEsol": "across the cation planes", "LDA": "across the cation planes", "HSE06": "with the layers changing roles"}, "lowest_free_path_found": {"search": "PET-MAD relaxed 14 paths, towards 3 reversed states. The one that was kept, by its r²SCAN+rVV10 top, began as the route across the cation planes, taken by single rows of oxygen. It has 6 high summits in PET-MAD, of which r²SCAN+rVV10 refined 2.", "barrier_meV_per_formula_unit": {"r²SCAN+rVV10": 24.4, "r²SCAN": 23.4, "PBEsol": 20.7, "LDA": 24.1, "HSE06": 24.9}, "PET-MAD": {"deepest_well_on_the_way_under_both_polar_states_meV_per_formula_unit": 24}, "r²SCAN+rVV10": {"barrier_eV_per_cell": 0.78, "barrier_over_the_lowest_uniform_one": 0.31, "rows_of_oxygen_at_the_top": {"under a fifth of the way": 0, "on their way": 5, "over four fifths of the way": 3}}, "top": {"r²SCAN+rVV10": {"a_b_c_A": [5.315, 5.079, 5.142], "volume_per_cation_site_A3": 34.69, "by_element": {"Zr": {"coordination": 6.4, "bond_A": 2.148, "bader_charge_e": 2.66}, "O": {"coordination": 3.3, "bond_A": 2.143, "bader_charge_e": -1.34}, "Se": {"coordination": 4.1, "bond_A": 2.651, "bader_charge_e": -1.05}}, "mean_anion_shifts_from_fluorite_A": {"tetragonal_along_a": 0.331, "polar_along_c": 0.75, "antipolar_along_c": 0.749}}, "gap_eV": {"r²SCAN+rVV10": 2.38, "HSE06": 3.11}}}, "changes": {"from": "ZrO2, stress-free", "the barrier to uniform reversal with the layers changing roles, in meV per formula unit": "Not compared, as the two cases' bands pass by different structures halfway.", "the barrier to uniform reversal across the cation planes, in meV per formula unit": {"r²SCAN+rVV10": -51.2, "r²SCAN": -57.3, "PBEsol": -52.9, "LDA": -48.9, "HSE06": -65.2, "methods_agree_on_the_sign": "yes"}, "the barrier on the lowest free path found, in meV per formula unit": {"r²SCAN+rVV10": -17.8, "r²SCAN": -17.4, "PBEsol": -20.9, "LDA": -14.2, "HSE06": -16.0, "methods_agree_on_the_sign": "yes", "note": "The two paths lead to different reversed states, by different routes, which the methods can rank differently. The two paths differ in kind, as only one has its rows in step at its top."}, "the polarisation that reverses by the tetragonal structure, in μC/cm²": {"r²SCAN+rVV10": 9.2, "r²SCAN": 8.6, "PBEsol": 8.2, "LDA": 8.5, "methods_agree_on_the_sign": "yes"}, "the polarisation that reverses across the cation planes, in μC/cm²": {"r²SCAN+rVV10": -11.1, "r²SCAN": -10.4, "PBEsol": -10.1, "LDA": -10.4, "methods_agree_on_the_sign": "yes"}}, "r²SCAN+rVV10_structure_at_the_top_across_the_cation_planes": {"cell_A": [[10.693, 0.0, 0.0], [0.0, 10.096, 0.0], [0.0, 0.0, 10.121]], "fractional_positions": {"Zr": "0.0154 0.0064 0.9646; 0.0154 0.0065 0.4974; 0.9817 0.1940 0.2311; 0.9783 0.2464 0.7310; 0.0135 0.5114 0.9674; 0.0136 0.5115 0.4941; 0.9808 0.7398 0.2306; 0.9771 0.7434 0.7308; 0.2419 0.0106 0.2309; 0.2307 0.0098 0.7310; 0.2637 0.2407 0.9705; 0.2638 0.2407 0.4916; 0.2428 0.5800 0.2307; 0.2283 0.5023 0.7308; 0.2666 0.7443 0.9581; 0.2666 0.7443 0.5034; 0.5144 0.0105 0.9702; 0.5145 0.0105 0.4917; 0.5061 0.2228 0.2311; 0.4808 0.2440 0.7309; 0.5144 0.5092 0.9737; 0.5144 0.5092 0.4878; 0.4975 0.7366 0.2308; 0.4833 0.7424 0.7308; 0.7338 0.0060 0.2309; 0.7318 0.0109 0.7309; 0.7658 0.2390 0.9747; 0.7660 0.2392 0.4871; 0.7407 0.5043 0.2311; 0.7315 0.5079 0.7308; 0.7623 0.7378 0.9742; 0.7624 0.7378 0.4877", "O": "0.1244 0.1344 0.0999; 0.1245 0.1342 0.3621; 0.1212 0.1527 0.6098; 0.1212 0.1527 0.8523; 0.1891 0.4242 0.5153; 0.0440 0.4328 0.7311; 0.1892 0.4242 0.9468; 0.1268 0.6727 0.0960; 0.1268 0.6727 0.3655; 0.1199 0.6522 0.6104; 0.1200 0.6522 0.8512; 0.0615 0.9200 0.2307; 0.1940 0.9257 0.5095; 0.0480 0.9302 0.7311; 0.1941 0.9257 0.9526; 0.3811 0.0941 0.1032; 0.3811 0.0940 0.3588; 0.3719 0.0995 0.6087; 0.3719 0.0995 0.8532; 0.4426 0.3257 0.5035; 0.3008 0.3180 0.7309; 0.4425 0.3257 0.9584; 0.3839 0.6152 0.0980; 0.3839 0.6150 0.3635; 0.3736 0.5969 0.6098; 0.3736 0.5968 0.8517; 0.3115 0.8240 0.2312; 0.4440 0.8278 0.5076; 0.2999 0.8188 0.7310; 0.4440 0.8279 0.9542; 0.6308 0.1422 0.1014; 0.6308 0.1421 0.3607; 0.6236 0.1502 0.6072; 0.6235 0.1502 0.8546; 0.5663 0.4129 0.2311; 0.6919 0.4213 0.4853; 0.5535 0.4276 0.7309; 0.6919 0.4210 0.9761; 0.6273 0.6445 0.1054; 0.6274 0.6447 0.3564; 0.6222 0.6474 0.6070; 0.6222 0.6475 0.8548; 0.5585 0.9211 0.2308; 0.6902 0.9207 0.4843; 0.5531 0.9292 0.7308; 0.6902 0.9208 0.9776; 0.8746 0.0879 0.1004; 0.8746 0.0876 0.3616; 0.8711 0.0992 0.6084; 0.8711 0.0991 0.8535; 0.8069 0.3114 0.2315; 0.9399 0.3263 0.5064; 0.7960 0.3214 0.7304; 0.9396 0.3263 0.9551; 0.8697 0.6093 0.1001; 0.8699 0.6095 0.3616; 0.8698 0.5991 0.6088; 0.8697 0.5992 0.8529; 0.8094 0.8285 0.2307; 0.9400 0.8256 0.5012; 0.7969 0.8234 0.7309; 0.9400 0.8256 0.9610", "Se": "0.0390 0.4384 0.2308; 0.2940 0.3335 0.2311"}}, "notes_on_the_results": {"doubts": ["A force of 0.88 eV/Å is left in the top of the route by the tetragonal structure, so its energy isn't given.", "In r²SCAN the band by the tetragonal structure settled on another way than in r²SCAN+rVV10, so its top isn't counted as this route's barrier."]}, "run_times": ["tighter r²SCAN+rVV10 relaxations of the phases in our DFT code, 5 runs (96 atoms): 53 to 93 s each on 8 vCPUs (AMD EPYC 9755).", "one route's r²SCAN+rVV10 relaxations and elastic bands in our DFT code, with starts and steps from PET-MAD, 3 runs (96 atoms): 1,250 to 8,297 s each on 8 vCPUs (AMD EPYC 9755).", "a search for paths with PET-MAD, and its r²SCAN+rVV10 saddles in our DFT code, 2 runs (96 atoms): 1,085 to 3,499 s each on 16 vCPUs (AMD EPYC 9755, Intel Xeon 6975P-C).", "r²SCAN+rVV10 single points in our DFT code, with a search for lower electronic states and Bader charges (96 atoms): 1,925 s on 8 vCPUs (AMD EPYC 9755).", "the phases, bands and saddle relaxed again in r²SCAN, in our DFT code, with steps from PET-MAD (96 atoms): 4,046 s on 8 vCPUs (AMD EPYC 9755).", "tighter r²SCAN relaxations of the phases in our DFT code (96 atoms): 455 s on 8 vCPUs (Intel Xeon Platinum 8488C).", "r²SCAN single points in our DFT code, with a search for lower electronic states (96 atoms): 811 s on 8 vCPUs (AMD EPYC 9755).", "the phases, bands and saddle relaxed again in PBEsol, in our DFT code, with steps from PET-MAD (96 atoms): 3,925 s on 8 vCPUs (AMD EPYC 9755).", "tighter PBEsol relaxations of the phases in our DFT code (96 atoms): 243 s on 8 vCPUs (AMD EPYC 9755).", "PBEsol single points in our DFT code, with a search for lower electronic states (96 atoms): 250 s on 8 vCPUs (AMD EPYC 9755).", "the phases, bands and saddle relaxed again in LDA, in our DFT code, with steps from PET-MAD (96 atoms): 9,443 s on 8 vCPUs (AMD EPYC 9755).", "tighter LDA relaxations of the phases in our DFT code (96 atoms): 159 s on 8 vCPUs (AMD EPYC 9755).", "LDA single points in our DFT code, with a search for lower electronic states (96 atoms): 172 s on 8 vCPUs (Intel Xeon 6975P-C).", "HSE06 single points in our DFT code, with a search for lower electronic states (96 atoms): 69 s on one H100.", "r²SCAN+rVV10 single points in our DFT code, with a search for lower electronic states and Berry phases (96 atoms): 3,468 s on 8 vCPUs (AMD EPYC 9755).", "r²SCAN single points in our DFT code, with a search for lower electronic states and Berry phases (96 atoms): 3,918 s on 8 vCPUs (AMD EPYC 9755).", "PBEsol single points in our DFT code, with a search for lower electronic states and Berry phases (96 atoms): 830 s on 8 vCPUs (AMD EPYC 9755).", "LDA single points in our DFT code, with a search for lower electronic states and Berry phases (96 atoms): 1,345 s on 8 vCPUs (AMD EPYC 9755)."]}